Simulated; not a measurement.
{"film": "amorphous InGaZnO₄ (cooled at 270 K/ps)", "defect": "none", "method": "Plane-wave PAW DFT in VASP 6.6.1, with the potentials In_d, Ga_d_GW, Zn, O and H, at 450 eV, in a periodic amorphous cell of about 72 metal atoms, made self-consistent at the one k-point (¼, ¼, ¼). Each run begins with a rough one in PBEsol, which in a charged cell gives a BRMIX warning, as it starts from neutral atoms. Every run is a single point at a structure that r²SCAN relaxed in our DFT code, in a cell that a learned potential had quenched. The O K edge is the absorption of X-rays by one O's 1s electron, in the dipole approximation, as the mean of three polarisations. The cell is made self-consistent, without spin, with a whole 1s electron or half of one taken from that O and from the cell, in the meta-GGA r²SCAN or LAK. With that density held, the empty levels are found at four special k-points. A line's energy is its level, plus the cost in total energy of the whole hole in the same functional, plus one constant for each method, which puts crystalline ZnO's highest peak at 537.6 eV, the median of seven published spectra, which span 1.1 eV. Lines are Gaussians, 1 eV wide at half height, and there are no vibrations or excitations of a second electron. Everything is for 528 to 548 eV. The edge is where the cross-section first reaches 0.25 Mb, the mean energy is weighted by it, and a peak is a maximum that stands out by 3% of the highest. An initial-state shift is the depth of r²SCAN's 1s level with no hole, less the mean in the perfect cell. The O were drawn at random. In, Ga and Zn count as bonded to O within 2.65, 2.35 and 2.5 Å, and to H within 2.45, 2.2 and 2.25, and H to O within 1.3.", "film's_making": "The film is modelled by 8 cubic, periodic and stoichiometric cells of 168 atoms, with no surface and no hydrogen of their own. A learned potential cooled each from a melt, at 270 K/ps from 1,900 to 700 K, at no pressure. r²SCAN relaxed the cells to zero pressure, though a cube keeps a shear stress of about 1 GPa, and aged them: it put a vacancy (neutral, and +2) or a proton at each O, or a hydride beside each metal atom, relaxed, undid that and relaxed again, and kept any form that was over 0.04 eV lower with no O–O or metal–metal bond. A wider search can still find lower ones. A sputtered or ALD film isn't made so, and its structure may differ.", "known_errors": "At three sites in r²SCAN with a whole hole, a 3×3×3 mesh in place of the four k-points changed the cross-section by 1% on average, and moved the edge and peaks by at most 0.1 eV, though a faint peak can come or go. No larger cell was tried, and no second code has repeated a spectrum.", "lab_check": "Six measured peaks of crystalline β-Ga₂O₃, In₂O₃ and Mg(OH)₂ were compared with our nearest ones. On the scale that we had fixed beforehand, from the highest peaks of ZnO and MgO, r²SCAN's with a whole hole were 1.0 eV off on average, or 30% of the peaks' spacing, which misses our bar of 15%. That matched different peaks of MgO, so after seeing the spectra we set the scale here on ZnO alone. On it the miss is 0.5 eV (15%) with a whole hole in either functional, which is no fresh test. Half a hole does as well on the oxides, but gives no separate first peak in the hydroxide. The heights weren't checked, and we found no measured spectrum of a film like these or of a defect.", "series": "O K edges: perfect cells of amorphous InGaZnO₄ (cooled at 270 K/ps)", "cell": {"name": "cell 1", "atoms": "In24 Ga24 Zn24 O96", "side_Å": 13.06, "film's_density_g/cm³": 5.75}, "atoms": [{"O": "atom 155", "neighbours_(and_how_many_O_each_metal_has)": "Ga at 1.84 Å (4 O), Zn at 2.00 Å (4 O), In at 2.11 Å (5 O)", "initial-state_shift_in_r²SCAN_eV": -0.4, "cross-section_in_Mb_at_every_0.5_eV_from_528_eV": {"r²SCAN, whole hole": "0.00 0.00 0.00 0.00 0.00 0.02 0.06 0.17 0.35 0.52 0.64 0.68 0.75 0.88 0.95 0.91 0.84 0.79 0.82 0.86 0.84 0.81 0.72 0.59 0.44 0.36 0.35 0.34 0.35 0.38 0.41 0.46 0.49 0.48 0.49 0.47 0.40 0.33 0.28 0.27 0.28"}, "peaks_in_eV_(and_Mb)": {"r²SCAN, whole hole": "535.0 (0.95), 537.4 (0.86), 545.1 (0.49)", "r²SCAN, half a hole": "535.5 (1.03), 538.6 (1.08), 544.8 (0.60)", "LAK, whole hole": "535.0 (0.93), 537.4 (0.83), 545.0 (0.49)"}, "edge_eV": {"r²SCAN, whole hole": 531.75, "r²SCAN, half a hole": 531.63, "LAK, whole hole": 531.66}, "mean_energy_eV": {"r²SCAN, whole hole": 538.6, "r²SCAN, half a hole": 538.91, "LAK, whole hole": 538.57}}, {"O": "atom 94", "neighbours_(and_how_many_O_each_metal_has)": "Ga at 1.84 Å (4 O), In at 2.07 Å (5 O), In at 2.17 Å (5 O)", "initial-state_shift_in_r²SCAN_eV": -0.11, "cross-section_in_Mb_at_every_0.5_eV_from_528_eV": {"r²SCAN, whole hole": "0.00 0.00 0.00 0.00 0.00 0.01 0.04 0.15 0.38 0.71 1.02 1.10 0.97 0.74 0.65 0.79 0.79 0.66 0.65 0.65 0.55 0.46 0.45 0.48 0.49 0.49 0.49 0.46 0.42 0.36 0.34 0.41 0.49 0.49 0.46 0.43 0.38 0.35 0.36 0.37 0.36"}, "peaks_in_eV_(and_Mb)": {"r²SCAN, whole hole": "533.4 (1.11), 535.7 (0.82), 540.7 (0.50), 544.2 (0.50)", "r²SCAN, half a hole": "533.6 (1.09), 535.7 (0.98), 537.1 (0.91), 540.6 (0.64), 543.9 (0.56)", "LAK, whole hole": "533.3 (1.07), 535.7 (0.79), 540.6 (0.47), 544.1 (0.50)"}, "edge_eV": {"r²SCAN, whole hole": 531.76, "r²SCAN, half a hole": 531.74, "LAK, whole hole": 531.65}, "mean_energy_eV": {"r²SCAN, whole hole": 538.53, "r²SCAN, half a hole": 538.74, "LAK, whole hole": 538.47}}, {"O": "atom 109", "neighbours_(and_how_many_O_each_metal_has)": "Ga at 1.83 Å (4 O), Zn at 1.96 Å (4 O), In at 2.13 Å (6 O)", "initial-state_shift_in_r²SCAN_eV": -0.09, "cross-section_in_Mb_at_every_0.5_eV_from_528_eV": {"r²SCAN, whole hole": "0.00 0.00 0.00 0.00 0.00 0.00 0.02 0.08 0.19 0.37 0.68 1.02 1.18 1.12 0.91 0.75 0.69 0.74 0.75 0.72 0.75 0.79 0.71 0.59 0.55 0.53 0.47 0.42 0.43 0.41 0.30 0.22 0.20 0.21 0.26 0.31 0.33 0.34 0.33 0.32 0.35"}, "peaks_in_eV_(and_Mb)": {"r²SCAN, whole hole": "534.1 (1.19), 536.8 (0.76), 538.4 (0.79)", "r²SCAN, half a hole": "534.4 (1.13), 536.5 (0.96), 538.3 (0.95), 541.9 (0.67), 546.0 (0.37)", "LAK, whole hole": "534.0 (1.17), 538.2 (0.75)"}, "edge_eV": {"r²SCAN, whole hole": 532.2, "r²SCAN, half a hole": 532.27, "LAK, whole hole": 532.15}, "mean_energy_eV": {"r²SCAN, whole hole": 538.28, "r²SCAN, half a hole": 538.59, "LAK, whole hole": 538.23}}, {"O": "atom 146", "neighbours_(and_how_many_O_each_metal_has)": "Ga at 1.90 Å (5 O), Zn at 1.98 Å (4 O), Zn at 2.05 Å (4 O), In at 2.19 Å (5 O)", "initial-state_shift_in_r²SCAN_eV": 0.05, "cross-section_in_Mb_at_every_0.5_eV_from_528_eV": {"r²SCAN, whole hole": "0.00 0.00 0.00 0.00 0.00 0.01 0.03 0.08 0.19 0.34 0.50 0.73 0.97 1.14 1.05 0.81 0.82 0.97 0.95 0.78 0.64 0.60 0.68 0.78 0.68 0.53 0.46 0.44 0.43 0.44 0.41 0.37 0.33 0.32 0.32 0.33 0.35 0.34 0.34 0.36 0.38"}, "peaks_in_eV_(and_Mb)": {"r²SCAN, whole hole": "534.6 (1.15), 536.7 (0.99), 539.5 (0.78)", "r²SCAN, half a hole": "534.5 (1.06), 536.6 (1.17), 539.3 (1.08)", "LAK, whole hole": "534.5 (1.14), 536.5 (0.94), 539.4 (0.75)"}, "edge_eV": {"r²SCAN, whole hole": 532.22, "r²SCAN, half a hole": 532.11, "LAK, whole hole": 532.16}, "mean_energy_eV": {"r²SCAN, whole hole": 538.61, "r²SCAN, half a hole": 538.92, "LAK, whole hole": 538.56}}, {"O": "atom 134", "neighbours_(and_how_many_O_each_metal_has)": "Ga at 1.86 Å (4 O), In at 2.15 Å (6 O), In at 2.35 Å (6 O), In at 2.45 Å (6 O)", "initial-state_shift_in_r²SCAN_eV": 0.21, "cross-section_in_Mb_at_every_0.5_eV_from_528_eV": {"r²SCAN, whole hole": "0.00 0.00 0.00 0.00 0.00 0.01 0.03 0.12 0.32 0.64 1.06 1.29 1.09 0.79 0.61 0.62 0.70 0.75 0.72 0.65 0.61 0.61 0.65 0.63 0.53 0.41 0.39 0.44 0.44 0.40 0.36 0.33 0.32 0.33 0.37 0.40 0.43 0.45 0.44 0.43 0.40"}, "peaks_in_eV_(and_Mb)": {"r²SCAN, whole hole": "533.5 (1.29), 536.6 (0.76), 539.1 (0.65), 541.8 (0.45), 546.5 (0.45)", "r²SCAN, half a hole": "533.6 (1.23), 537.1 (0.87), 539.0 (0.84), 541.4 (0.59), 546.8 (0.50)", "LAK, whole hole": "533.4 (1.28), 536.5 (0.73), 539.2 (0.62), 541.9 (0.43), 546.7 (0.43)"}, "edge_eV": {"r²SCAN, whole hole": 531.86, "r²SCAN, half a hole": 531.8, "LAK, whole hole": 531.83}, "mean_energy_eV": {"r²SCAN, whole hole": 538.5, "r²SCAN, half a hole": 538.66, "LAK, whole hole": 538.46}}, {"O": "atom 149", "neighbours_(and_how_many_O_each_metal_has)": "Zn at 1.93 Å (4 O), Zn at 1.98 Å (5 O), Ga at 2.07 Å (6 O), In at 2.11 Å (6 O)", "initial-state_shift_in_r²SCAN_eV": 0.64, "cross-section_in_Mb_at_every_0.5_eV_from_528_eV": {"r²SCAN, whole hole": "0.00 0.00 0.00 0.00 0.00 0.00 0.01 0.04 0.12 0.31 0.58 0.78 0.95 1.17 1.24 1.03 0.89 0.82 0.72 0.62 0.58 0.65 0.66 0.63 0.59 0.54 0.56 0.64 0.61 0.47 0.38 0.35 0.32 0.28 0.25 0.24 0.27 0.32 0.37 0.38 0.37"}, "peaks_in_eV_(and_Mb)": {"r²SCAN, whole hole": "534.8 (1.25), 538.8 (0.67), 541.6 (0.65)", "r²SCAN, half a hole": "534.7 (1.24), 539.1 (0.82), 541.3 (0.88)", "LAK, whole hole": "534.8 (1.23), 538.8 (0.64), 541.7 (0.62)"}, "edge_eV": {"r²SCAN, whole hole": 532.38, "r²SCAN, half a hole": 532.26, "LAK, whole hole": 532.3}, "mean_energy_eV": {"r²SCAN, whole hole": 538.56, "r²SCAN, half a hole": 538.82, "LAK, whole hole": 538.54}}, {"O": "atom 110", "neighbours_(and_how_many_O_each_metal_has)": "Ga at 1.86 Å (4 O), In at 2.10 Å (5 O), In at 2.15 Å (5 O)", "initial-state_shift_in_r²SCAN_eV": -0.27, "cross-section_in_Mb_at_every_0.5_eV_from_528_eV": {"r²SCAN, whole hole": "0.00 0.00 0.00 0.00 0.00 0.03 0.08 0.18 0.37 0.60 0.80 0.79 0.64 0.61 0.72 0.80 0.87 1.00 1.03 0.93 0.79 0.69 0.64 0.55 0.47 0.47 0.51 0.50 0.46 0.39 0.34 0.31 0.31 0.31 0.29 0.27 0.27 0.30 0.29 0.27 0.26"}, "peaks_in_eV_(and_Mb)": {"r²SCAN, whole hole": "533.2 (0.83), 536.8 (1.04), 541.1 (0.51), 546.7 (0.30)", "r²SCAN, half a hole": "533.3 (0.79), 537.3 (1.23)", "LAK, whole hole": "533.1 (0.76), 536.8 (1.01), 541.1 (0.50), 546.6 (0.29)"}, "edge_eV": {"r²SCAN, whole hole": 531.71, "r²SCAN, half a hole": 531.61, "LAK, whole hole": 531.62}, "mean_energy_eV": {"r²SCAN, whole hole": 538.27, "r²SCAN, half a hole": 538.58, "LAK, whole hole": 538.21}}, {"O": "atom 112", "neighbours_(and_how_many_O_each_metal_has)": "Ga at 1.87 Å (4 O), Ga at 1.88 Å (4 O), In at 2.13 Å (4 O)", "initial-state_shift_in_r²SCAN_eV": 0.64, "cross-section_in_Mb_at_every_0.5_eV_from_528_eV": {"r²SCAN, whole hole": "0.00 0.00 0.00 0.00 0.00 0.00 0.00 0.02 0.08 0.21 0.47 0.78 0.90 0.98 1.10 1.16 1.19 1.22 1.12 0.96 0.73 0.57 0.53 0.48 0.42 0.43 0.43 0.38 0.34 0.33 0.31 0.29 0.27 0.26 0.27 0.28 0.28 0.29 0.30 0.32 0.31"}, "peaks_in_eV_(and_Mb)": {"r²SCAN, whole hole": "536.4 (1.22)", "r²SCAN, half a hole": "537.1 (1.57)", "LAK, whole hole": "535.3 (1.19)"}, "edge_eV": {"r²SCAN, whole hole": 532.59, "r²SCAN, half a hole": 532.51, "LAK, whole hole": 532.5}, "mean_energy_eV": {"r²SCAN, whole hole": 538.27, "r²SCAN, half a hole": 538.66, "LAK, whole hole": 538.22}}], "mean_spectrum_of_those_atoms": {"cross-section_in_Mb_at_every_0.5_eV_from_528_eV": {"r²SCAN, whole hole": "0.00 0.00 0.00 0.00 0.00 0.01 0.03 0.10 0.25 0.46 0.72 0.90 0.93 0.93 0.90 0.86 0.85 0.87 0.85 0.77 0.69 0.65 0.63 0.59 0.52 0.47 0.46 0.45 0.44 0.40 0.36 0.34 0.34 0.34 0.34 0.34 0.34 0.34 0.34 0.34 0.34", "r²SCAN, half a hole": "0.00 0.00 0.00 0.00 0.01 0.03 0.07 0.14 0.26 0.43 0.63 0.78 0.87 0.92 0.91 0.91 0.95 1.01 1.05 0.99 0.90 0.86 0.85 0.76 0.67 0.63 0.61 0.60 0.56 0.49 0.45 0.42 0.41 0.40 0.40 0.40 0.39 0.38 0.38 0.37 0.37", "LAK, whole hole": "0.00 0.00 0.00 0.00 0.00 0.01 0.04 0.12 0.28 0.49 0.73 0.88 0.92 0.92 0.89 0.84 0.83 0.84 0.81 0.73 0.64 0.61 0.60 0.56 0.49 0.45 0.44 0.44 0.43 0.39 0.35 0.34 0.34 0.33 0.33 0.33 0.33 0.33 0.33 0.33 0.33"}, "peaks_in_eV_(and_Mb)": {"r²SCAN, whole hole": "534.0 (0.93)", "r²SCAN, half a hole": "537.0 (1.05)", "LAK, whole hole": "534.4 (0.92)"}, "edge_eV": {"r²SCAN, whole hole": 532.0, "r²SCAN, half a hole": 531.96, "LAK, whole hole": 531.93}, "mean_energy_eV": {"r²SCAN, whole hole": 538.46, "r²SCAN, half a hole": 538.74, "LAK, whole hole": 538.41}}, "run_times": ["r²SCAN ground state, with core levels and field gradients, in VASP (168 atoms): 793 s on 16 vCPUs (AMD EPYC).", "r²SCAN single point with a core hole, and its absorption at that density, in VASP, 8 runs (168 atoms): 1,526 to 2,777 s each on 16 vCPUs (AMD EPYC, Intel Xeon).", "r²SCAN single point with half a core hole, and its absorption at that density, in VASP, 8 runs (168 atoms): 1,846 to 3,161 s each on 16 vCPUs (AMD EPYC, Intel Xeon).", "LAK single point with a core hole, and its absorption at that density, in VASP, 8 runs (168 atoms): 1,761 to 4,076 s each on 16 vCPUs (AMD EPYC, Intel Xeon).", "LAK ground state, with core levels and field gradients, in VASP (168 atoms): 1,327 s on 16 vCPUs (Intel Xeon)."]}